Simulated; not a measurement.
{"formula": "BaTi4O9", "space_group": "Pmmn", "property": "point defect", "of": {"defect": "O vacancy", "site": ["O", "4e", 0.25, 0.5956, 0.938]}, "method": {"name": "r²SCAN supercell at one k-point, searched from several starting structures in PBEsol, corrected for its size, and set against HSE06's band edges, with the energies of the states that are stable or nearly so from a larger supercell of 224 atoms", "program": "VASP 6.6.1, with our DFT code for the band edges and the permittivity, and pydefect 0.10.1 for the correction", "known_error": "Seven anion vacancies' levels were 0.6 eV from measured ones on average; formation energies were 0.5 eV off for Schottky and Frenkel pairs, nearly all in halides, and a like calculation of neutral oxygen vacancies was 0.8 eV off; those tests had no larger supercell."}, "notes": ["An element's sites are numbered in the order in which the structure lists them. In such a compound of Ti, HSE06's gap may be too wide as well as too narrow, and the levels' depths err with it. The edges' error also passes into the formation energies of charged states, and of those with a shallow or localised carrier.", "The remaining notes are on the crystal's structure and ground state.", "In a wide-gap oxide of Ti, V, Nb, Ta, Mo or W, the gap in r²SCAN is typically 0 to 15% below the measured edge of absorption, by our tests."], "caution": "Some of these results are doubtful; see the notes after them.", "structure": {"origin_choice": 2, "cell": {"a": 3.786, "b": 14.571, "c": 6.323}, "sites": [["Ba", "2a", 0.25, 0.25, 0.2118], ["Ti", "4e", 0.25, 0.538, 0.695], ["Ti", "4e", 0.25, 0.6284, 0.248], ["O", "2b", 0.25, 0.75, 0.1604], ["O", "4e", 0.25, 0.0104, 0.3485], ["O", "4e", 0.25, 0.0994, 0.7593], ["O", "4e", 0.25, 0.5956, 0.938], ["O", "4e", 0.25, 0.6511, 0.5431]], "relaxed_in": "r²SCAN", "starting_structure": "a calculated one from the Materials Project"}, "values": {"host_band_gap_eV": 4.43, "stable_charges": [2, 1, 0], "further_charges_may_be_stable": true, "transition_levels": [{"charges": "+2/+1", "above_valence_band_eV": 3.64, "below_conduction_band_eV": 0.79, "kind": "electron localised at the defect"}, {"charges": "+1/0", "above_valence_band_eV": null, "below_conduction_band_eV": null}], "formation_energy_with_fermi_level_at_valence_band_top_eV": {"+2": -5.73, "+1": -2.08, "0": null}, "formation_energy_with_fermi_level_in_mid_gap_eV": -1.29, "growth_for_these_energies": {"favours_the_defect": "most", "chemical_potentials_from_elements_at_0_K_eV": {"O": -3.79}, "in_equilibrium_with": ["the phases into which the crystal would decompose, in its place", "solid Ba₂Ti₉O₂₀ from the Materials Project", "solid Ba₄Ti₁₃O₃₀ from the Materials Project", "solid Ba₃Ti₂₀O₄₀ from the Materials Project"]}, "opposite_growth": {"chemical_potentials_from_elements_at_0_K_eV": {"O": -1.1}, "in_equilibrium_with": ["the phases into which the crystal would decompose, in its place", "O₂ gas at 1000 K and 1 bar"], "adds_to_formation_energy_eV": 2.69}, "unpaired_electrons": {"+2": 0, "+1": 1}, "capture_of_a_carrier": {"charge_before": 1, "captures": "hole", "zero_phonon_line_eV": 3.64, "relaxation_energy_eV": 0.97, "mean_phonon_energy_meV": 81, "huang_rhys_factor": 12.0, "classical_barrier_to_nonradiative_capture_eV": 1.86, "emission_peak_if_radiative_eV": 2.68, "emission_width_at_300_K_eV": 0.69}}, "ground_state": {"method": "r²SCAN", "program": "our DFT code", "energy_above_hull_meV_per_atom": 9, "magnetic_order": "none"}, "notes_on_the_results": {"notes": ["Charges from +2 to 0 were calculated, in a supercell of 112 atoms whose images lie 9.9 Å apart. There, at one mean-value k-point, away from Γ, VASP relaxed 17 defect structures with PBEsol, and then, with r²SCAN, the best at each charge that the defect held. A relaxation stops, often at its first step in the second functional, once it is predicted to gain under 4 meV more in the first or 8 meV in the second, and that gain is counted. One that runs out of steps may have up to 50 meV left. The size correction (after Kumagai and Oba) uses a static permittivity of 37 to 57 by axis. Each of three sites of O had its own search through the charges. The numbers here are for the site O4, on which the defect costs least in r²SCAN, to within 0.1 eV, in mid-gap. Of the five sites that O has, only three were calculated.", "Aligned by the mean electrostatic potential, HSE06's valence-band top lies 0.67 eV below r²SCAN's, and its conduction-band bottom 0.55 eV above r²SCAN's, whose gap is 3.21 eV with the supercell's settings. Unless it is said below, a deep level stays put while those edges move, so its depth changes by that edge's shift.", "With r²SCAN, VASP also relaxed the states that are stable or nearly so in a larger supercell, of 224 atoms whose images lie 14.7 Å apart, and corrected them likewise. That changed their energies by +0.02 eV at +2 and +0.04 eV at +1 with the electron trapped. The results include those changes, while the structures, the relaxation that follows a capture and any other state's energy are the first cell's. Counting from the valence-band top, the first cell alone gave (+2/+1) at 3.62 eV; (+1/0) not settled.", "At the level (+2/+1) the electron is localised on a single Ti (one with 5 O neighbours). Its energy is taken from the orbital that it fills, in the distorted cell with that orbital empty, since r²SCAN would spread it out, and moves with the conduction-band bottom from r²SCAN to HSE06. The level (+1/0) isn't given: a further electron may well be held like the one before it, but this method can't show how deeply. It isn't known whether the defect can turn negative.", "At a charge of +2, its 2 nearest Ti (at first 1.75 to 2.02 Å away) move about 0.35 Å outwards. At a charge of +1 the defect has the localised electron. 82% of its orbital is on one Ti. The Ti's 5 bonds to O, of 1.85 to 1.97 Å, lengthen by between 0.02 and 0.12 Å.", "These energies put the crystal 9 meV per atom above its competing phases of other formulas, which is within the functional's error, so it is taken as level with them, which narrows the chemical potentials' range or fixes them.", "At a charge of +1 the defect can capture a hole from the valence-band top, which frees 3.64 eV. The atoms then move, by 2.1 amu^½ Å in mass-weighted distance, and give 0.97 eV to phonons, so the emission peaks at 2.68 eV. Of that relaxation, 0.30 eV is the correction for the cell's size, mostly for the ions' polarisation beyond it. The motion and its forces are only those within the cell. By the forces that set off that motion, the phonons' mean energy is 81 meV, and so the Huang–Rhys factor is 12. That makes the band 0.66 eV wide at half its height in the cold, and 0.69 eV at 300 K. The two states' parabolas cross 1.9 eV up, which is the classical barrier to capture without light. Any error in HSE06's gap passes into these energies. Stiff modes rule the phonons' mean energy, so the Huang–Rhys factor is a lower bound. The hole is taken from its band's edge, though by this method it first traps itself in this crystal, by 0.71 eV, which would lower the zero-phonon line by as much. In our tests in GaN, this method's emission peaks were 0.15 to 0.9 eV too low.", "The levels on the other sites are only for information, and are from r²SCAN's energies in the first supercell, counted from HSE06's valence-band top. On O1 it costs 0.65 eV more in mid-gap, and has (+2/+1) at 3.77 eV; (+1/0) at 3.88 eV. On O2 it costs 1.33 eV more in mid-gap, and has (+2/+1) at 3.05 eV; (+1/0) at 3.32 eV. Another site is within 0.1 eV of the cheapest somewhere in the gap, and its deepest level may differ from the reported site's by over 0.25 eV, so the real crystal may have both sites' levels.", "These further numbers aren't settled. A state at a charge of 0 isn't counted, since this method can't put a further, loosely held electron on the same footing as the trapped first one. If it is counted, then by r²SCAN's own states, at +2, +1 and 0, without the trapped one, (+1/0) lies 0.14 eV inside the conduction band. A carrier in a wide orbital is counted from its band edge there, and moves with it from r²SCAN to HSE06. The energy of so spread an electron depends on the cell. At its one k-point, the perfect crystal's lowest empty level lies 0.15 eV above the conduction-band bottom.", "By this method an electron also traps itself in the perfect crystal, by 0.24 eV, so no more than the rest of its depth binds it to the defect.", "These numbers aren't settled, and are only for information. With the Fermi level at the valence-band top, the formation energy came out at 2.33 eV or less at a charge of 0. A bound isn't a run's energy, but that of the next charge with a weakly bound carrier added.", "O₂ is taken as no richer than at 1000 K and 1 bar, and all else is at 0 K. With the Fermi level less than 2.86 eV above the valence-band top its energy is below zero, so it would form until it had pushed the Fermi level back."]}, "run_times": {"this_property": ["Our DFT code, r²SCAN single point (28 atoms, 24 k-points): 21 s on 4 vCPUs (AMD EPYC).", "Our DFT code, HSE06 single point with band energies (28 atoms, 18 k-points, bands at 8 k-points): 3.5 min on 16 vCPUs (AMD EPYC).", "Our DFT code, r²SCAN single point with band energies (28 atoms, 64 k-points, bands at 4 k-points): 36 s on 4 vCPUs (AMD EPYC).", "Our DFT code, r²SCAN DFPT Γ-point phonons, permittivity and Born charges with their ground state (28 atoms, 24 k-points, further k-points of its own for the field's response): 1.8 min on 16 vCPUs (Intel Xeon).", "pydefect, finite-size charge corrections, 26 runs: 2 to 18 s each on 4 vCPUs, summing to 1.8 min.", "Its runs, timed or not, include those on the perfect crystal, and any on an element, but not those behind its hull of competing phases."]}}